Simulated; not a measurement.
{"formula": "Tl3Dy3HfS8", "space_group": "R-3m", "property": "band gap", "method": {"name": "HSE06, without phonons or spin–orbit coupling, but for the values that name the coupling", "program": "our DFT code", "known_error": "In our tests on six semiconductors with 4f electrons in the core, HSE06's gap was narrower than the measured one, mostly an edge of absorption, by 0.35 eV on average and by up to 0.6."}, "notes": ["Real 4f levels can lie within the gap, and absorb light below it.", "Coordinates of k are in the reciprocal axes of the conventional cell.", "The remaining notes are on the crystal's structure and ground state.", "Dy is calculated as trivalent, with its 4f electrons held in the core, so their moment and levels are left out. Its PAW file is pslibrary's, regenerated with an added f projector that was set by agreement with VASP.", "The ground state's values with spin–orbit coupling are our DFT code's without it, plus the changes that VASP finds in r²SCAN, since our DFT code can't add it with our PAW files that hold 4f electrons in the core."], "values": {"band_gap_eV": 1.75, "gap_type": "direct", "valence_top_at": "zone-boundary point k = (0, 0, 1.5)", "conduction_bottom_at": "zone-boundary point k = (0, 0, 1.5)", "least_direct_gap_eV": 1.75, "band_gap_with_spin_orbit_eV": 1.71, "least_direct_gap_with_spin_orbit_eV": 1.71}, "structure": {"cell": {"a": 7.809, "c": 22.543}, "sites": [["Tl", "9d", 0.5, 0, 0.5], ["Dy", "9e", 0.5, 0, 0], ["Hf", "3a", 0, 0, 0], ["S", "6c", 0, 0, 0.2667], ["S", "18h", 0.1575, 0.8425, 0.0643]], "relaxed_in": "r²SCAN+rVV10", "starting_structure": "a calculated one from the Alexandria database"}, "ground_state": {"method": "r²SCAN+rVV10", "program": "our DFT code", "energy_above_hull_meV_per_atom": 9, "band_gap_eV": 1.34, "band_gap_with_spin_orbit_eV": 1.3, "magnetic_order_without_4f_moments": "none"}, "notes_on_the_results": {"notes": ["The gap with spin–orbit coupling is HSE06's, less the 0.04 eV that the coupling takes from the gap in VASP's r²SCAN on this structure. That is only an estimate. The least direct gap with it is estimated in the same way. The coupling can't be added in our DFT code, since our PAW files with 4f electrons in the core are only scalar-relativistic."]}, "run_times": {"this_property": ["Our DFT code, HSE06 single point (15 atoms, 50 k-points): 2.2 min on 16 vCPUs (Intel Xeon)."]}}